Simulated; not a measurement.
{"formula": "CdSiAsP", "space_group": "I2_12_12_1", "property": "refractive index and optical absorption", "method": {"name": "r²SCAN by independent particles, moved to HSE06's gap, without excitons, local fields, phonons or spin–orbit coupling", "program": "dft", "known_error": "In our tests on 54 crystals with direct gaps over 1.2 eV, it missed the refractive index measured below the gap by 3% on average, while Abbe numbers were about a quarter too high, and absorption near the edge was often only half the measured."}, "notes": ["The onsets share the error of HSE06's gap. In our tests on 150 semiconductors to which it gave 1 to 4 eV, HSE06 missed the measured gap by 0.3 eV on average, and was up to about 1 eV too narrow in ionic ones.", "The remaining notes are on the crystal's structure and ground state.", "The gap in r²SCAN is typically 20 to 30% too narrow, by our tests."], "caution": "Some of these results are doubtful; see the notes after them.", "values": {"refractive_index_at_long_wavelengths": 3.14, "electronic_permittivity": 9.87, "refractive_index_at_589_nm": 3.63, "refractive_index_at_589_nm_by_polarisation": {"along a": 3.62, "along b": 3.62, "along c": 3.66}, "birefringence_at_long_wavelengths": 0.031, "birefringence_at_589_nm": 0.039, "abbe_number": null, "onset_of_direct_absorption_at_1_per_μm_eV": 2.36, "onset_above_band_gap_eV": 0.51, "onset_of_direct_absorption_at_10_per_μm_eV": 2.77, "direct_absorption_at_589_nm_per_μm": 0.17, "efficiency_of_an_ideal_solar_cell_0.5_μm_thick_by_direct_absorption_percent": 14.1}, "structure": {"cell": {"a": 5.765, "b": 5.845, "c": 10.705}, "sites": [["Cd", "4c", 0, 0.25, 0.1172], ["Si", "4c", 0, 0.25, 0.6209], ["As", "4a", 0.2882, 0, 0.25], ["P", "4b", 0.25, 0.5486, 0]], "relaxed_in": "r²SCAN", "starting_structure": "a calculated one, made by putting other elements into a structure from the Materials Project or the Crystallography Open Database and relaxing it with the learned potential PET-OMat"}, "ground_state": {"method": "r²SCAN", "program": "dft", "energy_above_hull_meV_per_atom": 6, "magnetic_order": "none"}, "notes_on_the_results": {"notes": ["Every transition is moved up by 0.35 eV, which makes the least direct gap 1.85 eV, as in HSE06. That is also its band gap.", "The transition across r²SCAN's least direct gap, at Γ, is weak: its Kane energy 2|p|²/m is 0.50 eV, as a mean over polarisations (0.00 along a, 0.00 along b and 1.5 along c). The first transition at that point whose mean Kane energy is 1 eV or more lies 0.31 eV higher.", "Direct absorption that is under 1 per μm, but can still matter in a thick piece, begins at the least direct gap of 1.85 eV.", "Some polarisation reaches 1 per μm at 2.19 eV, and at 2.46 eV all of them do, a spread of 0.27 eV. By axis, it is first reached at 2.40 eV along a, 2.46 eV along b and 2.19 eV along c.", "Up to 9 eV, the mean ε₂, smoothed, has a peak of 19 at 4.1 eV.", "Light of 589 nm lies above the direct gap, so the index there is the real part of a complex one, which we haven't tested and which can change fast with the wavelength. The mean index rises by 0.5912 from 656 to 486 nm, for an Abbe number of 4.5, which doesn't count, since the crystal absorbs at or near those wavelengths.", "Sunlight (AM1.5G) offers 18.4 mA/cm² above the band gap of 1.85 eV, of which a film 500 nm thick on a mirror, with no reflection at its front, absorbs 10.0. With only the radiative loss of a perfect absorber with that gap, a film's efficiency would be 14.1%."]}, "run_times": {"this_property": ["HSE06 single point with band energies (8 atoms, 75 k-points, bands at 5 k-points): 63 s on 16 vCPUs (AMD EPYC).", "r²SCAN single point with independent-particle optics, 2 runs (8 atoms, 96 k-points): 10 s (1 k-point for the optics, 13 empty bands) and 1.8 min (35 empty bands) on 4 vCPUs (AMD EPYC).", "Together these used 24 vCPU-minutes."]}}